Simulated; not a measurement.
{"formula": "PtZn2", "space_group": "Cmcm", "property": "Bader charges", "method": {"name": "r²SCAN, with Bader's analysis of the density", "program": "our DFT code", "known_error": "In our tests on over 100 crystals, our DFT code's and VASP's mean charges of an element differed by 0.01 e in the median, and by about 0.3 e at most, in perchlorates, where our DFT code's match a calculation with all the electrons."}, "notes": ["Sites are numbered by element in the order of the structure's list, and are given only where an element's atoms differ by 0.05 e or more.", "A Bader charge is not an oxidation state: in a salt it's usually smaller, and in an alloy it also counts how the atoms share the space.", "Our own script averages the atoms' charges, and gives any maximum of the density on a bond between two like atoms of a non-metal or metalloid to those atoms.", "Electrons between the atoms, as in an electride, count as an atom's unless the density has a maximum there.", "The values leave out spin–orbit coupling."], "values": {"mean_charges_e": {"Pt": -0.93, "Zn": 0.46}, "charges_of_unlike_sites_e": {"Zn1": 0.5, "Zn2": 0.42}, "mean_basin_volumes_Å3": {"Pt": 19.4, "Zn": 11.4}}, "structure": {"cell": {"a": 2.806, "b": 13.916, "c": 4.327}, "sites": [["Pt", "4c", 0, 0.114, 0.25], ["Zn", "4c", 0, 0.4457, 0.25], ["Zn", "4c", 0, 0.7761, 0.25]], "relaxed_in": "r²SCAN", "starting_structure": "a calculated one from the Open Quantum Materials Database"}, "ground_state": {"method": "r²SCAN", "program": "our DFT code", "energy_above_hull_meV_per_atom": 16, "magnetic_order": "none"}, "notes_on_the_results": {"notes": ["The remaining notes are on the crystal's structure and ground state.", "Another structure of this formula, one from Alexandria in space group Cmcm too, with much the same sites, lies 16 meV per atom below the crystal."]}, "run_times": {"this_property": ["Our DFT code, r²SCAN single point with Bader charges (6 atoms, 1,080 k-points): 27 s on 4 vCPUs (Intel Xeon)."]}}